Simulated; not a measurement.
{"formula": "Zn0.75Cu0.25O", "space_group": "P6_3mc", "property": "random alloy", "of": {"alloy": "Zn1-xCuxO", "x": 0.25}, "method": {"name": "r²SCAN on a special quasirandom cell of 64 atoms, at 0 K and without the entropy of mixing; the gap is HSE06's without spin–orbit coupling, from that cell's highest filled level to its lowest empty one", "program": "The DFT code, and icet 4.0 for the arrangement", "known_error": "In our tests on nine magnetic oxides of copper, HSE06's gap was always wider than the measured one, by 1.4 eV on average."}, "notes": ["The gap is that of one small arrangement, whose outermost levels may lie on a few atoms, so it can differ in a larger cell.", "The cell's spins were started in the ferromagnetic order that was found for CuO. No other start was tried, so a lower state may exist, and a real alloy's spins may be disordered. The mixing energy is taken from each end member's own lowest state, which for ZnO has no moments.", "Without a U, r²SCAN's gap in a compound with moments on an open d shell can be several times too narrow, or missing.", "HSE06 can hold up the moments of an open d shell, and open a false gap in a compound that is really a metal, or make a real gap far too wide.", "r²SCAN can choose the wrong magnetic order for an end member, or give one to a crystal that really has none.", "The distances are means over each shared site's 4 nearest atoms.", "The formation energy is relative to hcp Zn, fcc Cu and O₂ molecules."], "values": {"band_gap_eV": 1.92, "mixing_energy_meV_per_atom": 34.3, "interaction_parameter_eV_per_shared_site": 0.366, "formation_energy_eV_per_atom": -1.326, "net_spin_moment_μB_per_atom": 0.12, "mean_sizes_of_spin_moments_in_atomic_spheres_μB": {"Cu": 0.63, "O": 0.08}, "density_g_per_cm3": 5.74, "volume_Å3_per_atom": 11.71, "volume_above_vegards_law_percent": 0.4, "mean_nearest_neighbour_distances_Å": {"Zn–O": 1.97, "Cu–O": 1.97}}, "structure": {"cell": {"a": 3.222, "c": 5.211}, "sites": [[{"Zn": 0.75, "Cu": 0.25}, "2b", "1/3", "2/3", 0], ["O", "2b", "1/3", "2/3", 0.378]], "relaxed_in": "r²SCAN", "starting_structure": "one between the relaxed ZnO and CuO, both begun in the structure of ZnO, which is a measured one from the Crystallography Open Database"}, "ground_state": {"method": "r²SCAN", "program": "dft", "energy_above_hull_meV_per_atom": 94}, "notes_on_the_results": {"notes": ["Among measured and predicted phases the hull is of ZnO (P6_3mc) and CuO (C2/c), and lies 60 meV per atom below the end members in this structure, from which the mixing energy is taken.", "The mixing energy takes the end members on the cell's own k-points, and would be 34.3 meV per atom with them on their usual meshes. In our tests on small cells of metals, the k-points left errors of up to 4 meV per atom in the mixing energy.", "The structure is the supercell's average, in ZnO's symmetry, and the atoms lie up to 0.16 Å from its sites. A learned potential took the relaxation's first steps, and DFT finished it.", "Another structure of this formula, one built by analogy in space group Pm-3m, lies 34 meV per atom above the crystal."]}, "run_times": {"this_property": ["r²SCAN single point, 20 runs: from 3 s (4 atoms, 600 k-points, light settings) to 20 s (4 atoms, 2,000 k-points, spin-polarised) on 4 vCPUs, summing to 2.4 min.", "r²SCAN single point, 5 runs (spin-polarised): from 11 s (16 atoms, 216 k-points, light settings) to 7.1 min (64 atoms, 5×5×5 k-mesh) on 16 vCPUs (AMD EPYC), summing to 8.2 min.", "r²SCAN relaxation, 4 runs (4 atoms): from 5 s (245 k-points, 4 steps) to 7 s (1,008 k-points, spin-polarised, 5 steps) on 4 vCPUs, summing to 23 s.", "r²SCAN relaxation, 5 runs (spin-polarised): from 11 s (8 atoms, 576 k-points, 5 steps) to 4.5 min (64 atoms, 4×4×4 k-mesh, 2 steps) on 16 vCPUs (AMD EPYC), summing to 6.0 min.", "r²SCAN single point with band energies, 3 runs (4 atoms): from 4 s (245 k-points, bands at 3 k-points) to 20 s (6,174 k-points, bands at 3 k-points, spin-polarised) on 4 vCPUs, summing to 30 s.", "r²SCAN single point with band energies, 4 runs (spin-polarised): from 13 s (4 atoms, 6,174 k-points, bands at 348 k-points) to 13 min (64 atoms, 5×5×5 k-mesh, bands at 115 k-points) on 16 vCPUs (AMD EPYC), summing to 37 min.", "The learned potential PET-MAD, first guess at the structure, which DFT may not use (4 atoms): 12 s on 4 vCPUs (AMD EPYC).", "The learned potential PET-OMat, relaxations of the shaken end members, with the choice of their supercell (64 atoms): 16 s on 4 vCPUs (Intel Xeon).", "icet and the learned potential PET-OMat, search for a special quasirandom structure, and its relaxation to start DFT from (64 atoms): 25 s on 4 vCPUs (Intel Xeon).", "r²SCAN relaxation, unconverged, 2 runs (64 atoms, 4×4×4 k-mesh, spin-polarised, 6 steps): 12 to 14 min each on 16 vCPUs (AMD EPYC).", "HSE06 single point with band energies (64 atoms, 8 k-points, bands at 3 k-points, spin-polarised): 5.5 min on 32 vCPUs (AMD EPYC).", "Together these used 24 vCPU-hours.", "Its runs, timed or not, include those on its pure end members."]}}